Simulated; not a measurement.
{"formula": "YAg5Se4", "space_group": "Immm", "property": "infrared spectrum", "method": {"name": "r²SCAN, from the harmonic vibrations at Γ and the Born charges", "program": "dft", "known_error": "In our tests of r²SCAN on 200 measured infrared and Raman lines of 41 crystals, half of the frequencies were within 1.6% and nine in ten within 7%, soft ones worst, but no intensity was compared with a measurement."}, "notes": ["By symmetry, the optical modes are 4Ag + 2B1g + 2B2g + 4B3g, seen in Raman spectra alone; 5B1u + 5B2u + 4B3u, seen in infrared spectra alone; and Au, seen in neither.", "Only a few kinds of bond are examined in naming a mode's motion, so it may also stretch others.", "The lines are at their harmonic, transverse frequencies, and a negative one is imaginary. Stability away from Γ wasn't calculated. Intensities are areas, averaged over directions and for a mole of the formula as it's written. A relative one has the largest as 100, and is null where symmetry forbids the line. Brackets give the direction of the field that is absorbed. Only the main shares of the kinetic energy are given.", "The remaining notes are on the crystal's structure and ground state.", "r²SCAN puts Cu's and Ag's filled d levels too high, so such a compound's gap is typically 0.6 to 1.1 eV too narrow, and can close."], "caution": "Some of these results are doubtful; see the notes after them.", "values": {"infrared_active_lines": 14, "strongest_line_cm-1": null}, "structure": {"cell": {"a": 4.197, "b": 7.76, "c": 14.552}, "sites": [["Ag", "2a", 0, 0, 0], ["Ag", "8l", 0, 0.2373, 0.3173], ["Y", "2d", 0.5, 0, 0.5], ["Se", "4h", 0, 0.2609, 0.5], ["Se", "4j", 0.5, 0, 0.3004]], "relaxed_in": "r²SCAN", "starting_structure": "a calculated one from the Alexandria database"}, "ground_state": {"method": "r²SCAN", "program": "dft", "energy_above_hull_meV_per_atom": 66, "magnetic_order": "none"}, "notes_on_the_results": {"notes": ["In r²SCAN the least direct gap is only 0.10 eV, under our limit of 0.3 eV, below which the response to a field may not be converged. So the spectrum's numbers are only as calculated, and the instability is unsure too. None but the number of lines counts as a value.", "The Born charges, as means over directions and each element's atoms, are 1.36 for Ag, 4.08 for Y and −2.72 for Se. A line's dipole needn't follow from the mean Born charges, since their principal values run from 0.24 to 1.89 for Ag, from 2.90 to 4.84 for Y and from −3.15 to −2.00 for Se.", "An imaginary frequency means that in r²SCAN the crystal would distort along that vibration. Moving the atoms along the vibration at 24i cm⁻¹ would lower the space group to Imm2.", "The highest longitudinal wave lies at 188 cm⁻¹."]}, "run_times": {"this_property": ["r²SCAN DFPT Γ-point phonons, permittivity and Born charges with their ground state (10 atoms, 192 k-points, 648-point k-mesh for the density and further k-points of its own for the field's response): 4.1 min on 16 vCPUs (Intel Xeon).", "r²SCAN DFPT Γ-point phonons with their ground state (10 atoms, 648 k-points): 82 s on 16 vCPUs (AMD EPYC).", "Together these used 87 vCPU-minutes."]}}